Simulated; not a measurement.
{"step": "HI* → H* + I*", "face": "HfN(100)", "about": "Part of a network of reactions for the thermal atomic layer deposition of HfN on itself. The slab was cut from the crystal at rev-vdW-DF2's lattice (a = 4.529 Å), and is 6.9 Å thick, with its lowest 50% of atoms held and Hf and N outermost. In rev-vdW-DF2 it had the lowest surface energy of 6 endings with the film's own formula, of 6 low-index faces that aren't polar, each in its smallest cell. In rev-vdW-DF2's tests of this slab with Cl, CO and an adatom, a finer k-mesh than the energies' moved an energy of adsorption by up to 0.02 eV (1.1%), a wider cell (where the site was the same) by 0.01 eV (0.6%), and more held layers by 0.07 eV (3.0%), where the percentages are of those energies' mean size. Its low work function can bring the program's warning of density in the vacuum, but 7.5 Å more vacuum moved the energies of NH₃, NH₂ and Br by at most 0.001 eV (0.1% of their binding). Vibrations are taken on a rigid slab, so by the reduced mass the stretch of a bond to one of its N, other than H's, can be a quarter or more too low.", "method": "Plane-wave PAW DFT in our DFT code. rev-vdW-DF2 made the structures and vibrations, from starts that learned potentials proposed, and r²SCAN+rVV10, optB88-vdW and RPBE are single points on those structures. optB88-vdW is close kin to rev-vdW-DF2, so their agreement shows little, and RPBE has no dispersion, so it binds large fragments too weakly. A star marks what is adsorbed. Each fragment is alone in its cell on a clean face, where a film that grows is crowded and rough. Energies are electronic, with no zero-point energy unless they say so. The slab is Hf40N40, with its lowest 40 atoms held, in a cell of 1.03 nm² by 25 Å, with a dipole correction. Its k-mesh is 2×2 shifted for structures and 3×3 for energies, which are extrapolated from a Gaussian smearing of 0.2 eV. Each energy had a search for lower electronic states. rev-vdW-DF2's also tested for a magnet, and the other methods have spin only where it found one. Wavenumbers are with the slab held still, so by the reduced mass the stretch of a bond to one of its atoms is too low, by up to about half where that atom is much the lighter. Reactants and products are each at their lowest found, and apart, from runs that aren't among those timed here. Free molecules and solids were relaxed in rev-vdW-DF2 too, in cells and meshes of their own, and each method has one cutoff for them and the slab. Atoms count as bonded within 1.22 times the sum of their covalent radii plus 0.1 Å, and hollows of different stacking aren't told apart.", "search": "The learned potential PET-MAD began 18 scans and 40 guesses with the bonds half made, and refined the lowest, which it also tried at 24 other places. Another learned potential climbed from 32 copies of the lowest tops. DFT tried 1 of the lowest paths, and a lower one may exist. Moves between sites and conformers are taken to be faster than the step. One calculator jumped between all these structures, which is the likely cause of any warning on its trajectory's energy.", "known_errors": ["Against 15 barriers of small molecules on Ru, Rh, Ir and NiAl, derived from measurements (three are those of functionals that match molecular beams, one of them RPBE), the mean absolute error was 0.41 eV (46% of the mean size) in rev-vdW-DF2, 0.50 (55%) in r²SCAN+rVV10, 0.35 (39%) in optB88-vdW and 0.16 (18%) in RPBE. On average rev-vdW-DF2 put the 7 from the gas 0.56 eV (77%) too low, the 5 splittings on the surface 0.29 eV (31%) too low and the 3 recombinations 0.28 eV (22%) too high. In rev-vdW-DF2, 29 differences between them of over 0.2 eV (0.87 on average) were 58% off, and 86% had the right sign. So rev-vdW-DF2 missed our pass mark (0.2 eV and 25%, with differences under 50% off and 85% right in sign). RPBE met it. Trends between faces are barely tested. No measured case had a halogen, a precursor or a large ligand, or was on Mo or a silicide.", "A random 162 steps were searched again on PET-MAD alone, about three times as hard and from another seed. In rev-vdW-DF2 its top was over 0.1 eV lower (about 14% of a typical barrier) in 24, and that much higher in 11. Only 10 of the lower ones were converged saddles that lead to the products, and those were at most 0.5 eV lower.", "As a test of the program alone, VASP made r²SCAN+rVV10 single points on the same structures for 1099 steps of smaller fragments without spin. Its barriers differed from our DFT code's by a mean 0.004 eV (0.6% of their mean size), and by at most 0.03."], "outcome": "On the lowest proposed path DFT found no saddle, and its start relaxed straight to the products. The top is no stationary point: DFT relaxed it with its reacting coordinates held where PET-MAD's path was highest, and with springs on any other bond within the adsorbate that was about to part.", "in_rev-vdW-DF2": {"apart": {"H*": "H to 1 Hf", "I*": "I to 1 Hf"}, "along_the_path": {"top": {"eV_against_the_top_on_the_structures_mesh": 0.0, "parting_I1–H2_Å": 1.69, "bonded": "I to 1 Hf"}, "after": {"eV_against_the_top_on_the_structures_mesh": -2.3, "parting_I1–H2_Å": 4.99, "bonded": "I to 2 Hf; H to 1 Hf"}}, "at_the_top": {"bonds_to_the_slab_Å": {"I1–Hf(s)": [3.05]}, "own_bonds_Å": {"I1–H2": 1.69}, "bader_charge_e": -0.26, "bader_charges_e": {"I1": -0.11, "H2": -0.14}, "work_function_eV": {"clean": 2.87, "with_it": 3.13}, "d_band_centre_of_the_bonded_atoms_when_clean_eV": 1.44, "largest_move_of_a_slab_atom_Å": 0.05, "wavenumbers_cm-1": "302i 244i 23 51 73 1525", "structure_Å": "I1 0.00 0.00 2.95; H2 0.51 -1.61 2.87; Hf(s) 0.01 0.03 -0.09"}}, "notes": ["HI* has no energy, as it relaxed to H* + I*.", "No barrier was sought between the gas and its adsorbed state."], "run_times": ["a search for a fragment's poses with the learned potential PET-MAD (82 atoms): 87 s on 16 vCPUs (AMD EPYC).", "a search for a step's saddles with the learned potential PET-MAD (82 atoms): 872 s on 16 vCPUs (Intel Xeon).", "rev-vdW-DF2 search for a saddle and its ends in our DFT code, with the learned potential PET-MAD choosing the steps (82 atoms): 9,239 s on 16 vCPUs (Intel Xeon).", "rev-vdW-DF2 relaxation of a slab in our DFT code (80 atoms): 41 s on 16 vCPUs (AMD EPYC).", "rev-vdW-DF2 single point on a slab in our DFT code, with a search for lower electronic states, 3 runs (80 to 82 atoms): 50 to 649 s each on 16 vCPUs (AMD EPYC, Intel Xeon).", "r²SCAN+rVV10 single point on a slab in our DFT code, with a search for lower electronic states, 2 runs (80 to 82 atoms): 185 to 194 s each on 16 vCPUs (AMD EPYC, Intel Xeon).", "optB88-vdW single point on a slab in our DFT code, with a search for lower electronic states, 2 runs (80 to 82 atoms): 68 to 179 s each on 16 vCPUs (AMD EPYC, Intel Xeon).", "RPBE single point on a slab in our DFT code, with a search for lower electronic states, 2 runs (80 to 82 atoms): 60 to 76 s each on 16 vCPUs (AMD EPYC, Intel Xeon).", "searches for saddles and their ends with a learned potential, and not DFT (82 atoms): 14 s on one shared H100.", "rev-vdW-DF2 force constants of an adsorbate by finite differences in our DFT code (82 atoms): 188 s on 16 vCPUs (AMD EPYC)."]}